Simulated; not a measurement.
{"formula": "SrSn(SO4)2", "space_group": "P-3", "property": "lattice thermal conductivity", "of": {"temperature_K": 300}, "method": {"name": "harmonic phonons by finite displacements in r²SCAN", "program": "Our DFT code for the forces and phonopy 4.13 for the interpolation, with our own scripts for the force constants and sums", "known_error": "In our tests of r²SCAN, 11 of 136 crystals with a measured structure had an imaginary mode, and in 7 crystals whose lowest mode was at 20i to 73i cm⁻¹, VASP's lay within 9 cm⁻¹ of it."}, "notes": ["The values leave out spin–orbit coupling.", "The remaining notes are on the crystal's structure and ground state.", "The gap in r²SCAN is typically 20 to 30% too narrow, by our tests."], "caution": "Some of these results are doubtful; see the notes after them.", "values": {"conductivity_W_per_m_K": null}, "structure": {"cell": {"a": 5.243, "c": 7.817}, "sites": [["Sr", "1a", 0, 0, 0], ["Sn", "1b", 0, 0, 0.5], ["S", "2d", "1/3", "2/3", 0.2033], ["O", "2d", "1/3", "2/3", 0.0151], ["O", "6g", 0.1398, 0.3615, 0.2661]], "relaxed_in": "r²SCAN", "starting_structure": "a calculated one from the Alexandria database"}, "ground_state": {"method": "r²SCAN", "program": "our DFT code", "energy_above_hull_meV_per_atom": 105, "magnetic_order": "none"}, "notes_on_the_results": {"notes": ["No conductivity was calculated, since the Boltzmann equation needs every phonon to be real.", "There are imaginary modes at 4 of the 4 wavevectors that were calculated. The lowest calculated mode is 83i cm⁻¹ at Γ. It has 76% of its kinetic energy on O and 21% on Sr. O moves furthest. So the crystal would distort at 0 K, unless zero-point motion prevents it. Heat can make such a structure stable, which harmonic phonons can't show."]}, "run_times": {"this_property": ["Our DFT code, r²SCAN single point, 15 runs (12 atoms, 72 k-points): 10 to 17 s each on 4 vCPUs (AMD EPYC), summing to 4.0 min.", "Our DFT code, r²SCAN single point, 45 runs (24 atoms, 36 k-points): 6 to 13 s each on 16 vCPUs, summing to 7.2 min.", "Our DFT code, r²SCAN DFPT permittivity and Born charges with their ground state (12 atoms, 48 k-points, further k-points of its own for the field's response): 10 s on 16 vCPUs (AMD EPYC).", "phonopy, phonon spectrum and thermal properties from given force constants (12 atoms): 4 s on 4 vCPUs (AMD EPYC).", "phonopy, phonon density of states from given force constants (12 atoms): 3 s on 4 vCPUs (AMD EPYC).", "Together these used 2.2 vCPU-hours."]}}